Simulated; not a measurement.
{"formula": "Cu4SiP8", "space_group": "I4_1/a", "property": "point defect", "of": {"defect": "S on P's site", "site": ["P", "16f", 0.0886, 0.1356, 0.3715]}, "method": {"name": "HSE06 supercell at one k-point, with the atoms held where r²SCAN left them after a search in PBEsol, and corrected for its size", "program": "VASP 6.6.1, with our DFT code for the band gap and the permittivities, our DFT code for the step to the valence-band top, and pydefect 0.10.1 for the correction", "known_error": "Twenty donors' levels were 0.13 eV from measured ones on average, but the eight deeper than 0.1 eV were 0.3 off and the worst 1.2. Any check of this hybrid's levels against measurement, here or in the notes, used r²SCAN's step from the supercell's highest filled level to the valence-band top. None was repeated with the hybrid's own step, which is used here. That step is calculated in our DFT code, and is taken to be the same in VASP."}, "notes": ["Charges from +1 to −1 were calculated, in a supercell of 78 atoms whose images lie 12.1 Å apart. There, at one mean-value k-point, away from Γ, VASP relaxed twelve defect structures with PBEsol, and then, with r²SCAN, the best at each charge that the defect held. A relaxation stops, often at its first step in the second functional, once it is predicted to gain under 4 meV more in the first or 8 meV in the second, and that gain is counted. One that runs out of steps may have up to 50 meV left. The size correction (after Kumagai and Oba) uses a static permittivity of 15.1 to 15.5 by axis. Of two sites it is on the one that is lowest at a charge of +1, by 0.58 eV in PBEsol. Its other charges were started only there, and on another site its levels may differ.", "Only the nearest neighbours are listed, so longer bonds may be left out.", "The remaining notes are on the crystal's structure and ground state.", "The gap in r²SCAN is typically 20 to 30% too narrow, by our tests."], "caution": "Some of these results are doubtful; see the notes after them.", "values": {"host_band_gap_eV": 1.92, "stable_charges": [1, 0, -1], "transition_levels": [{"charges": "+1/0", "above_valence_band_eV": 1.3, "below_conduction_band_eV": 0.62}, {"charges": "0/-1", "above_valence_band_eV": 1.37, "below_conduction_band_eV": 0.55}]}, "structure": {"origin_choice": 2, "cell": {"a": 12.182, "c": 5.7}, "sites": [["Cu", "16f", 0.0121, 0.0481, 0.6893], ["Si", "4a", 0, 0.25, 0.125], ["P", "16f", 0.0886, 0.1356, 0.3715], ["P", "16f", 0.1536, 0.4776, 0.1041]], "relaxed_in": "r²SCAN", "starting_structure": "a calculated one from the Materials Project"}, "ground_state": {"method": "r²SCAN", "program": "our DFT code", "energy_above_hull_meV_per_atom": 8, "magnetic_order": "none"}, "notes_on_the_results": {"notes": ["VASP then ran HSE06 on three of the defect's structures and on the perfect cell, with the atoms held. Those are the states that were stable in r²SCAN or might become so, and the hybrid hasn't tested any other charge. The valence-band top is the perfect cell's highest level, moved by HSE06's own step from its k-point to the true top, and the gap of 1.9 eV is HSE06's by our DFT code. The step from the perfect cell's highest filled level to the valence-band top is 0.23 eV, by two HSE06 runs in our DFT code on r²SCAN's structures: the perfect supercell at its one k-point, and the crystal's own cell on a k-mesh. Having only one k-point shifts that level, usually downwards through the exact exchange, and counting the step from it cancels that error.", "As the Fermi level rises through the gap, the defect's charge goes from +1 to 0, then −1. (+1/0) lies 1.30 eV above the valence-band top and 0.62 eV below the conduction-band bottom. (0/−1) lies 1.37 eV above the valence-band top and 0.55 eV below the conduction-band bottom.", "Counting from the valence-band top, the study from r²SCAN's energies, in the same gap, has (+1/0) at 1.27 eV; (0/−1) at 1.48 eV.", "At a charge of +1, it has 1 P at 2.17 Å, 1 Si at 2.27 Å and 2 Cu at 2.34 to 2.41 Å, where P had 1 P at 2.18 Å, 1 Si at 2.25 Å and 3 Cu at 2.30 to 2.58 Å (of which 1 Cu is now 3.12 Å away). At a charge of 0, with one unpaired electron and 69% of the atoms' spin on one P and one S, it has 1 Si at 2.17 Å, 2 Cu at 2.30 Å and 1 P at 2.63 Å, where P had 1 P at 2.18 Å, 1 Si at 2.25 Å and 3 Cu at 2.30 to 2.58 Å (of which 1 Cu is now 3.04 Å away). At a charge of −1, it has 1 Si at 2.12 Å and 2 Cu at 2.27 Å, where P had 1 P at 2.18 Å, 1 Si at 2.25 Å and 3 Cu at 2.30 to 2.58 Å (of which 1 Cu is now 3.28 Å away and 1 P is now 2.91 Å away), and lies 0.7 Å off the site.", "The charge 0 is stable by only 0.04 eV, which is within this method's error, so it may not be stable at all."]}, "run_times": {"this_property": ["Our DFT code, r²SCAN single point (26 atoms, 24 k-points): 16 s on 4 vCPUs (AMD EPYC).", "Our DFT code, HSE06 single point with band energies (26 atoms, 45 k-points, bands at 4 k-points): 5.0 min on 16 vCPUs (AMD EPYC).", "Our DFT code, r²SCAN single point with band energies (26 atoms, 45 k-points, bands at 4 k-points): 15 s on 4 vCPUs (AMD EPYC).", "Our DFT code, r²SCAN DFPT Γ-point phonons, permittivity and Born charges with their ground state (26 atoms, 45 k-points, further k-points of its own for the field's response): 1.7 min on 16 vCPUs (AMD EPYC).", "pydefect, finite-size charge corrections, 13 runs: 2 to 3 s each on 4 vCPUs (AMD EPYC), summing to 28 s.", "Our DFT code, HSE06 single point of the perfect supercell for the step to the valence-band top (78 atoms, 1 k-point): 15 s on 16 vCPUs (Intel Xeon).", "Our DFT code, HSE06 single point with band edges for the step to the valence-band top (26 atoms, 45 k-points): 42 s on 16 vCPUs (Intel Xeon).", "Its runs, timed or not, include those on the perfect crystal, and the semilocal search for the defect's structures."]}}